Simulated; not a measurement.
{"formula": "Zr3Al4C6", "space_group": "R-3m", "property": "plasma frequency and Fermi velocity", "method": {"name": "r²SCAN", "program": "The DFT code and BoltzTraP2 26.3.1", "known_error": "In our tests on 28 metals, its plasma frequencies missed the measured ones by 13% in the median and were mostly too high, most of all in the magnets Fe and FeSn, at 1.7 and 2.6 times the measured."}, "notes": ["BoltzTraP2 interpolated the bands from 1169 irreducible k-points. The sums over the Fermi surface are at 300 K, without spin–orbit coupling. The plasma frequency is Drude's, unscreened. All electrons are taken to have one mean free path λ, which isn't calculated. Correlations that make electrons heavier are left out.", "The remaining notes are on the crystal's structure and ground state.", "A measured crystal that otherwise matches it is reported with a distortion to a lower symmetry, which the calculated one lacks."], "values": {"plasma_frequency_eV": 2.56, "rms_fermi_velocity_1e5_m_per_s": 4.48, "resistivity_times_mean_free_path_1e-16_ohm_m2": 38.2, "lowest_plasma_frequency_eV": 0.85, "highest_plasma_frequency_eV": 3.07, "resistivity_times_mean_free_path_along_best_axis_1e-16_ohm_m2": 26.8, "resistivity_times_mean_free_path_along_worst_axis_1e-16_ohm_m2": 253}, "structure": {"cell": {"a": 3.34, "c": 49.184}, "sites": [["Zr", "3a", 0, 0, 0], ["Zr", "6c", 0, 0, 0.3885], ["Al", "6c", 0, 0, 0.148], ["Al", "6c", 0, 0, 0.2314], ["C", "6c", 0, 0, 0.0837], ["C", "6c", 0, 0, 0.192], ["C", "6c", 0, 0, 0.3055]], "relaxed_in": "r²SCAN", "starting_structure": "a measured one from the Crystallography Open Database"}, "ground_state": {"method": "r²SCAN", "program": "dft", "energy_above_hull_meV_per_atom": 33, "magnetic_order": "none"}, "notes_on_the_results": {"notes": ["The plasma frequency is 3.07 eV in the ab plane and 0.85 along c, with a root mean square of 2.56.", "The resistivity times λ is 26.8 × 10⁻¹⁶ Ω m² in the ab plane and 253 along c, with a harmonic mean of 38.2.", "The remaining notes are on the crystal's structure and ground state.", "The crystal's relaxation began in space group R3m with 13 atoms in the primitive cell, and ended within 0.03 Å of the higher symmetry of space group R-3m."]}, "run_times": {"this_property": ["r²SCAN single point with band energies (13 atoms, 361 k-points, bands at 52 k-points): 11 s on 4 vCPUs (AMD EPYC).", "r²SCAN single point with band energies, 6 runs (13 atoms, 361 k-points): from 6 s (bands at 320 k-points) to 16 s (bands at 1,169 k-points) on 16 vCPUs, summing to 60 s.", "BoltzTraP2, band interpolation and Boltzmann transport, 4 runs (13 atoms, 6 bands): from 5 s (52 irreducible k-points) to 10 s (1,169 irreducible k-points) on 4 vCPUs (AMD EPYC), summing to 27 s.", "Together these used 19 vCPU-minutes."]}}